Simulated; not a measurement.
{"formula": "HgCdS2", "space_group": "Pna2_1", "property": "point defect", "of": {"defect": "Hg on Cd's site"}, "method": {"name": "DD-RSH-CAM supercell at one k-point, with the atoms held where r²SCAN+rVV10 left them after a search in PBEsol, and corrected for its size", "program": "VASP 6.6.1, with our DFT code for the band gap and the permittivities, and pydefect 0.10.1 for the correction"}, "notes": ["Charges from +2 to −2 were calculated, in a supercell of 48 atoms whose images lie 9.9 Å apart. There, at one mean-value k-point, away from Γ, VASP relaxed 17 defect structures with PBEsol, and then, with r²SCAN+rVV10, the best at each charge that the defect held. A relaxation stops, often at its first step in the second functional, once it is predicted to gain under 4 meV more in the first or 8 meV in the second, and that gain is counted. One that runs out of steps may have up to 50 meV left. The size correction (after Kumagai and Oba) uses a static permittivity of 12.5 to 13.8 by axis.", "An electron that might trap itself beside it wasn't sought. This Hg has no valence electron left to give once the defect's charge is 0, so at +2 the further holes are on the host's atoms. Only the nearest neighbours are listed, so longer bonds may be left out.", "The remaining notes are on the crystal's structure and ground state.", "Without spin–orbit coupling, a narrow gap in r²SCAN+rVV10 of a compound of Sb, Te, Hg or Tl can be too wide as well as too narrow."], "caution": "Some of these results are doubtful; see the notes after them.", "values": {"host_band_gap_eV": 1.69, "stable_charges": [2, 0], "further_charges_may_be_stable": true, "transition_levels": [{"charges": "+2/0", "above_valence_band_eV": 0.12, "below_conduction_band_eV": 1.57}]}, "structure": {"cell": {"a": 7.2, "b": 8.304, "c": 6.777}, "sites": [["Hg", "4a", 0.0834, 0.1245, 0], ["Cd", "4a", 0.0838, 0.6245, 0.0002], ["S", "4a", 0.0821, 0.6237, 0.6261], ["S", "4a", 0.0844, 0.1269, 0.6224]], "relaxed_in": "r²SCAN+rVV10", "starting_structure": "a calculated one from the Alexandria database"}, "ground_state": {"method": "r²SCAN+rVV10", "program": "our DFT code", "energy_above_hull_meV_per_atom": 25, "magnetic_order": "none"}, "notes_on_the_results": {"notes": ["VASP then ran DD-RSH-CAM on two of the defect's structures and on the perfect cell, with the atoms held. Those are the states that were stable in r²SCAN or might become so, and the hybrid hasn't tested any other charge. The valence-band top is the perfect cell's highest level, moved by r²SCAN's step from its k-point to the true top, and the gap of 1.7 eV is DD-RSH-CAM's by our DFT code. These values leave out spin–orbit coupling, which narrows the ground state's gap by 0.03 eV. DD-RSH-CAM's share of exact exchange falls from 100% at short range to 14% at long range, which is the inverse of the crystal's electronic permittivity, and is half way between at 0.4 Å.", "As the Fermi level rises through the gap, the defect's charge goes from +2 to 0. (+2/0) lies 0.12 eV above the valence-band top and 1.57 eV below the conduction-band bottom. It takes more than one electron at once, and there the charge +1 lies at most 0.12 eV higher (which is what a free hole adds to the charge of 0), so the size of any negative U isn't known. No negative state was found to be stable in the gap.", "Counting from the valence-band top, the study from r²SCAN+rVV10's energies, in HSE06's gap of 1.3 eV, has no level in the gap.", "At a charge of 0, it has 4 S at 2.55 Å, where Cd had 4 S at 2.53 Å. At a charge of +2, it has 3 S at 2.37 to 2.89 Å, where Cd had 4 S at 2.53 Å (of which 1 S is now 2.93 Å away), and lies 1.1 Å off the site, and 2 S atoms have moved 1.0 to 1.1 Å off their sites, and two S have formed a bond of 2.11 Å.", "That near the valence-band top, and at so high a charge, (+2/0) may not lie in the gap at all, given the error of the correction for the cell's size."], "on_the_method": {"known_error": "This sort of defect wasn't checked systematically, but donors' levels deeper than 0.1 eV were 0.4 eV from measured ones on average, and anion vacancies' 0.2 eV."}}, "run_times": {"this_property": ["Our DFT code, r²SCAN DFPT permittivity and Born charges with their ground state (16 atoms, 96 k-points, further k-points of its own for the field's response): 2.8 min on 16 vCPUs (AMD EPYC).", "Our DFT code, RPA@r²SCAN dielectric matrix at one q-point with its ground state (16 atoms, 2 k-points, 1,690 empty bands, 150 eV screening cutoff): 1.8 min on 16 vCPUs (Intel Xeon).", "Our DFT code, DD-RSH-CAM single point (16 atoms, 54 k-points): 2.3 min on 32 vCPUs (Intel Xeon).", "Our DFT code, r²SCAN single point, 2 runs (16 atoms): 27 s (36 k-points) and 38 s (96 k-points) on 4 vCPUs (AMD EPYC).", "Our DFT code, r²SCAN single point with band energies (16 atoms, 72 k-points, bands at 93 k-points): 34 s on 16 vCPUs (AMD EPYC).", "Our DFT code, r²SCAN single point with band energies (16 atoms, 72 k-points, bands at 4 k-points): 43 s on 4 vCPUs (AMD EPYC).", "Our DFT code, HSE06 single point (16 atoms, 54 k-points): 2.0 min on 32 vCPUs (AMD EPYC).", "Our DFT code, r²SCAN single point with band energies (16 atoms, 54 k-points, bands at 4 k-points): 18 s on 4 vCPUs (AMD EPYC).", "Our DFT code, r²SCAN DFPT Γ-point phonons, permittivity and Born charges with their ground state (16 atoms, 96 k-points, further k-points of its own for the field's response): 5.4 min on 16 vCPUs (AMD EPYC).", "pydefect, finite-size charge corrections, 15 runs: 2 to 3 s each on 4 vCPUs (AMD EPYC), summing to 34 s.", "Its runs, timed or not, include those on the perfect crystal, and the semilocal search for the defect's structures."]}}